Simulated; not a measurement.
{"title": "On ScF₃(100) at its sixfold site, one Sc atom takes 1 OCH₃ in exchange for the surface's halide", "sort": "ligand exchange", "process": "A model of a step in thermal atomic layer etching. Materials and reagents are varied systematically, so this pair needn't be a known or workable etch.", "surface": "ScF₃(100) at its sixfold site. The reacting atom is one of the top Sc atoms, chosen for its bonds to F. It starts with 6 F as neighbours, of which 1 F is terminal.", "notation": "Each energy is that of its equation's right side less the left, so it's negative where energy is released. What isn't in square brackets is a gas.", "series": [{"series": "On fluorides and fluorinated surfaces, a metal atom takes 1 OCH₃ in exchange for the surface's halide", "what_changes": "the surface", "here": "ScF₃(100) at its sixfold site"}, {"series": "On ScF₃(100) at its sixfold site, one Sc atom takes 1 of an anionic ligand in exchange for the surface's halide", "what_changes": "the ligand", "here": "OCH₃"}, {"series": "On ScF₃(100) at its sixfold site, one Sc atom takes one OCH₃ after another", "what_changes": "their number", "here": 1}], "method": {"slab": "The slab was cut from the crystal, at r²SCAN+rVV10's lattice, as a stoichiometric and nonpolar one whose ending the learned potential PET-MAD chose. Both its sides were relaxed in r²SCAN+rVV10 before its lowest atoms were held. For this record DFT relaxed all but the 35 held atoms of the slab's 120 (Sc₃₀F₉₀), in a periodic cell of 12.72 by 12.72 Å at 90° (1.62 nm²) that is 32.5 Å high.", "dft": "Plane-wave PAW DFT in our DFT code, with a cutoff of 570 eV (around which the plane waves fade out), the Γ point alone, Gaussian smearing of 0.02 eV and a dipole correction. Each gas is one molecule in a box, at the same cutoff. Structures were converged on r²SCAN+rVV10's own forces, to 0.03 eV/Å unless a doubt says otherwise, by our optimiser, in which a learned potential only chooses the next point. Each energy is then a single point with a search for lower electronic states, magnetic ones included. The values in HSE06-D3(BJ), rev-vdW-DF2, RPBE and ωB97M-V are such single points on r²SCAN+rVV10's structures, and not those methods' own minima or saddles. RPBE has no dispersion term, so can put a state that dispersion binds, as it does a large adsorbed molecule, far too high.", "search": "Each changed surface was searched with the potential PET-MAD-S 1.6, learned from r²SCAN without spin, with D3(BJ) added, in 144 to 672 relaxations from random starts, short hot dynamics, ligands placed anew and hops of anions. Only forms in which every ligand is whole and bonded to the reacting atom, and no other metal atom has moved by over 1.6 Å, were counted. Those counts include a deeper search, from new starts and with more moves of anions, for the surface without its Sc atom and 3 F. The vacancy was also searched without the limit on moves, which gained 0.1 eV at most. Molecules' shapes and spins were searched with the learned potential OrbMol-v2. DFT relaxed the lowest one or few of each, and its own lowest is given. A lower form may exist.", "crystal": "The bulk crystal is ScF₃ in the space group Pm-3m, relaxed in r²SCAN+rVV10, with a 5×5×5 mesh of k-points."}, "known_errors": ["This sort missed our check against the temperatures at which chlorosilanes and TiCl₄ begin to etch fluoride powders, which tests only an order. Over 17 cases, the energy of an atom's whole removal from one flat face in r²SCAN+rVV10 put 28 of 38 like pairs (74%) in the measured order, where the mark was 75% and chance gives 50%. Those cases rest on seven slabs, and no other ligand or sort of surface was tested.", "A search with twice the effort and another seed led DFT to a form of one of the changed surfaces over 0.1 eV lower in 11 of 46 repeated cases (by up to 1.33 eV). Those repeats were made without any deeper search. On halides, slabs with 1.5 to 2.1 times the atoms changed 12 cases' energies by 0.076 eV on average (2.1% of their mean size), and by at most 0.22. VASP, on the same structures and where it found the same total moments, changed 26 cases' energies by 0.035 eV on average (1.3% of their mean size), and by at most 0.18. A finer k-mesh changed 24 cases' energies by 0.007 eV on average (0.2% of their mean size), and by at most 0.08.", "With two or more ligands on the atom, one search alone can miss a far lower form. ", "Molecules and crystals passed our check of the changes between like cases, against measured or tabulated enthalpies, which include the vibrations that these energies lack. r²SCAN+rVV10's mean errors, with their shares of the enthalpies' mean size, were 0.17 eV (5%) for 19 sublimations of halides, 0.10 eV (9%) for 13 gaseous dimers and adducts, 0.31 eV (33%) for 9 gas reactions that each exchange two to four F for Cl (half of it from InF₃ alone) and 0.33 eV (35%) for 4 reactions that form gaseous acetylacetonates. In the first two groups its values mostly lie above the enthalpies. On r²SCAN+rVV10's structures the four shares were 4, 8, 50 and 52% in HSE06-D3(BJ); 11, 10, 39 and 46% in rev-vdW-DF2; 43, 42, 41 and 53% in RPBE; 4, 5, 35 and 24% in ωB97M-V.", "Energies are electronic ones, extrapolated to no smearing, with no zero-point, thermal or entropy terms and no spin–orbit coupling. They hold for this slab and coverage, and the slab's size wasn't varied for this case.", "These are differences between minima. No barrier was calculated, nor any decomposition of the ligands, and each gas is the one written molecule, though some would condense or form larger ones."], "doubts": ["Some of these results are doubtful; see the notes after them."], "values": [{"quantity": "energy to take up the last ligand from its acid", "definition": "[the starting surface] + CH₃OH → [the surface with 1 OCH₃ on its Sc atom and 1 F fewer] + HF", "eV": {"r²SCAN+rVV10": 0.32, "HSE06-D3(BJ)": 0.4, "rev-vdW-DF2": 0.34, "RPBE": 0.66, "ωB97M-V": 0.26}, "agreement": "The 4 methods with dispersion agree on the sign, and span 0.14 eV, or 44% of r²SCAN+rVV10's value. RPBE, without dispersion, has the same sign as r²SCAN+rVV10."}, {"quantity": "energy for the atom to leave with its ligands", "definition": "[the surface with 1 OCH₃ on its Sc atom and 1 F fewer] → [the surface without its Sc atom and 3 F] + ScF₂(OCH₃)", "eV": {"r²SCAN+rVV10": 4.75, "HSE06-D3(BJ)": 5.13, "rev-vdW-DF2": 4.47, "RPBE": 4.06, "ωB97M-V": 4.81}, "agreement": "The 4 methods with dispersion agree on the sign, and span 0.66 eV, or 14% of r²SCAN+rVV10's value. RPBE, without dispersion, has the same sign as r²SCAN+rVV10."}, {"quantity": "energy for the atom to leave as its plain halide", "definition": "[the starting surface] → [the surface without its Sc atom and 3 F] + ScF₃", "eV": {"r²SCAN+rVV10": 4.58, "HSE06-D3(BJ)": 5.08, "rev-vdW-DF2": 4.35, "RPBE": 4.2, "ωB97M-V": 4.59}, "agreement": "The 4 methods with dispersion agree on the sign, and span 0.73 eV, or 16% of r²SCAN+rVV10's value. RPBE, without dispersion, has the same sign as r²SCAN+rVV10."}, {"quantity": "energy of the whole removal from this site", "definition": "[the starting surface] + CH₃OH → [the surface without its Sc atom and 3 F] + ScF₂(OCH₃) + HF", "eV": {"r²SCAN+rVV10": 5.07, "HSE06-D3(BJ)": 5.53, "rev-vdW-DF2": 4.81, "RPBE": 4.72, "ωB97M-V": 5.07}, "agreement": "The 4 methods with dispersion agree on the sign, and span 0.72 eV, or 14% of r²SCAN+rVV10's value. RPBE, without dispersion, has the same sign as r²SCAN+rVV10."}, {"quantity": "energy of the whole removal from the bulk crystal", "definition": "[one Sc atom's share of the bulk crystal] + CH₃OH → ScF₂(OCH₃) + HF", "eV": {"r²SCAN+rVV10": 4.26, "HSE06-D3(BJ)": 4.16, "rev-vdW-DF2": 3.73, "RPBE": 3.0, "ωB97M-V": 4.27}, "agreement": "The 4 methods with dispersion agree on the sign, and span 0.54 eV, or 13% of r²SCAN+rVV10's value. RPBE, without dispersion, has the same sign as r²SCAN+rVV10."}, {"quantity": "energy to take up the last ligand from another reagent", "definition": "[the starting surface] + Si(CH₃)₃(OCH₃) → [the surface with 1 OCH₃ on its Sc atom and 1 F fewer] + SiF(CH₃)₃", "eV": {"r²SCAN+rVV10": -0.23, "HSE06-D3(BJ)": -0.1, "rev-vdW-DF2": -0.17, "RPBE": 0.05, "ωB97M-V": -0.25}, "agreement": "The 4 methods with dispersion agree on the sign, and span 0.15 eV, or 65% of r²SCAN+rVV10's value. RPBE, without dispersion, has the opposite sign to r²SCAN+rVV10."}, {"quantity": "energy of the whole removal from this site by that reagent", "definition": "[the starting surface] + Si(CH₃)₃(OCH₃) → [the surface without its Sc atom and 3 F] + ScF₂(OCH₃) + SiF(CH₃)₃", "eV": {"r²SCAN+rVV10": 4.52, "HSE06-D3(BJ)": 5.02, "rev-vdW-DF2": 4.3, "RPBE": 4.1, "ωB97M-V": 4.56}, "agreement": "The 4 methods with dispersion agree on the sign, and span 0.72 eV, or 16% of r²SCAN+rVV10's value. RPBE, without dispersion, has the same sign as r²SCAN+rVV10."}], "states": {"about": "All of these are r²SCAN+rVV10's, unless a key names another method. An atom's number is its place in the cell, and a bonded neighbour is any atom within about 1.3 times the sum of the covalent radii. A slab's gap and edges are those of the whole thin slab at its k-points, surface states and underside included, so they aren't the material's own. Where a molecule has no bound empty level, its LUMO is a state of its box. The dipole is the whole cell's, and is positive where its positive end is on top. Numbers differ from state to state. Positions are those of the reacting atom, its ligands and their bonded neighbours, or of the atoms around a vacancy, with the vacuum along +z.", "each": [{"state": "the starting surface", "formula": "Sc₃₀F₉₀", "bonded_neighbours_Å": {"Sc30": "F115 1.83, F93 2.07, F106 2.07, F110 2.07, F92 2.07, F90 2.15"}, "bonds_that_tie_it_to_the_surface_Å": {"Sc30": [2.07, 2.07, 2.07, 2.07, 2.15]}, "bader_charges_e": {"Sc30": 2.25}, "gap_eV": {"r²SCAN+rVV10": 5.96, "HSE06-D3(BJ)": 7.66}, "band_edges_from_the_vacuum_eV": {"r²SCAN+rVV10": {"highest_filled": -10.08, "lowest_empty": -4.12}, "HSE06-D3(BJ)": {"highest_filled": -11.18, "lowest_empty": -3.52}}, "dipole_e_Å": 0.01, "positions_Å": "Sc30 0.02 -0.01 16.37; F90 0.09 -0.13 14.22; F92 -1.93 0.63 16.08; F93 -0.62 -1.97 16.28; F106 1.97 -0.67 16.30; F110 0.68 1.93 16.11; F115 -0.08 0.12 18.19"}, {"state": "the surface with 1 OCH₃ on its Sc atom and 1 F fewer", "formula": "Sc₃₀CH₃OF₈₉", "other_starts_relaxed_by_dft_lie_higher_by_eV": [0.05, 0.15, 0.15], "bonded_neighbours_Å": {"Sc30": "F110 2.02, F90 2.04, F92 2.05, F106 2.06, F93 2.19, O120 2.06"}, "bonds_that_tie_it_to_the_surface_Å": {"Sc30": [2.02, 2.04, 2.05, 2.06, 2.19]}, "ligands'_bonds_to_metal_atoms_Å": ["OCH₃: O120–Sc29 2.15, O120–Sc30 2.06"], "rise_from_its_starting_place_Å": -0.34, "bader_charges_e": {"Sc30": 2.25, "O120": -1.23, "sum over the ligands": -0.65}, "gap_eV": {"r²SCAN+rVV10": 4.56, "HSE06-D3(BJ)": 6.05}, "band_edges_from_the_vacuum_eV": {"r²SCAN+rVV10": {"highest_filled": -8.06, "lowest_empty": -3.49}, "HSE06-D3(BJ)": {"highest_filled": -8.91, "lowest_empty": -2.86}}, "dipole_e_Å": 0.57, "positions_Å": "Sc29 1.11 3.52 15.87; Sc30 0.05 0.28 16.03; F90 0.07 -0.50 14.15; F92 -1.95 0.69 16.28; F93 -0.64 -1.77 16.41; F106 1.88 -0.62 16.31; F110 0.20 1.92 14.87; O120 0.76 1.83 17.18; C121 1.36 1.68 18.47; H122 0.85 2.32 19.19; H123 1.28 0.65 18.81; H124 2.42 1.94 18.43"}, {"state": "CH₃OH", "formula": "CH₄O", "bonded_neighbours_Å": {"H1": "O2 0.96"}, "bader_charges_e": {"H1": 0.56, "O2": -1.11}}, {"state": "HF", "formula": "HF", "bonded_neighbours_Å": {"H1": "F2 0.92"}, "bader_charges_e": {"H1": 0.72, "F2": -0.72}}, {"state": "the surface without its Sc atom and 3 F", "formula": "Sc₂₉F₈₇", "other_starts_relaxed_by_dft_lie_higher_by_eV": [0.13, 0.51, 0.78], "bonded_neighbours_Å": {"F88": "Sc20 1.85", "F90": "Sc23 2.02, Sc24 2.17", "F111": "Sc27 1.95, Sc17 2.05", "Sc27": "F111 1.95, F102 2.03, F103 2.04, F97 2.08, F108 2.09, F96 2.12", "Sc21": "F63 1.96, F104 2.03, F92 2.07, F105 2.10, F107 2.10, F91 2.10", "Sc28": "F110 1.83, F106 2.11, F83 2.11, F103 2.11, F99 2.13, F104 2.16", "Sc24": "F72 1.96, F108 2.04, F98 2.06, F91 2.09, F97 2.09, F90 2.17", "Sc17": "F51 1.96, F81 2.00, F82 2.02, F80 2.03, F73 2.05, F111 2.05"}, "gap_eV": {"r²SCAN+rVV10": 5.52, "HSE06-D3(BJ)": 7.12}, "dipole_e_Å": 1.14, "positions_Å": "Sc17 3.83 -1.26 11.92; Sc21 11.31 -4.97 15.66; Sc24 7.96 -2.74 15.91; Sc27 4.99 -1.30 15.62; Sc28 2.59 -4.58 16.35; F88 0.06 -0.02 14.17; F90 8.70 -0.74 16.27; F111 3.99 -1.08 13.96"}, {"state": "ScF₂(OCH₃)", "formula": "ScCH₃OF₂", "bonded_neighbours_Å": {"Sc1": "O4 1.85, F2 1.86, F3 1.86"}, "bader_charges_e": {"Sc1": 2.12, "F2": -0.74, "F3": -0.74, "O4": -1.26}, "homo_lumo_gap_eV": {"r²SCAN+rVV10": 4.44, "HSE06-D3(BJ)": 5.45}, "positions_Å": "Sc1 7.60 7.45 8.10; F2 8.20 7.17 6.37; F3 6.26 6.36 8.79; O4 8.33 8.80 9.14; C5 8.88 9.82 9.92; H6 9.74 9.44 10.49; H7 9.23 10.64 9.29; H8 8.15 10.20 10.63"}, {"state": "ScF₃", "formula": "ScF₃", "bonded_neighbours_Å": {"Sc1": "F3 1.84, F4 1.84, F2 1.84"}, "bader_charges_e": {"Sc1": 2.16, "F4": -0.72}}, {"state": "Si(CH₃)₃(OCH₃)", "formula": "SiC₄H₁₂O", "bonded_neighbours_Å": {"Si1": "O14 1.65, C6 1.86, C10 1.87, C2 1.87"}, "bader_charges_e": {"Si1": 3.05, "C10": -0.73, "O14": -1.42}}, {"state": "SiF(CH₃)₃", "formula": "SiC₃H₉F", "bonded_neighbours_Å": {"Si1": "F2 1.61, C11 1.86, C3 1.86, C7 1.86"}, "bader_charges_e": {"Si1": 3.06, "F2": -0.88, "C11": -0.75}}]}, "notes_on_the_results": {"doubts": ["In the surface without its Sc atom and 3 F, 3 atoms that lay over 6 Å from the site have moved by over 0.9 Å, so its energy includes a wider rearrangement, and may depend on the cell.", "Against the bulk crystal the vacancy costs 0.81 eV in r²SCAN+rVV10 but 1.38 in HSE06-D3(BJ), so its form may be peculiar to the former."]}, "run_times": ["r²SCAN+rVV10 relaxation in our DFT code, with the learned potential PET-MAD choosing the steps, 15 runs (116 to 124 atoms): 50 to 241 s each on 16 vCPUs (AMD EPYC, Intel Xeon).", "r²SCAN+rVV10 single point in our DFT code, with a search for lower electronic states, 15 runs (116 to 124 atoms): 88 to 298 s each on 16 vCPUs (AMD EPYC, AMD EPYC 9755, Intel Xeon, Intel Xeon 6975P-C).", "search for low forms with the learned potential PET-MAD and D3(BJ), 5 runs (116 to 124 atoms): 1,648 to 8,216 s each on 16 vCPUs (AMD EPYC, Intel Xeon).", "search for low forms with the learned potential PET-MAD and D3(BJ) (120 atoms): 2,358 s on 32 vCPUs (AMD EPYC).", "rev-vdW-DF2 single point in our DFT code, with a search for lower electronic states, 4 runs (116 to 124 atoms): 53 to 123 s each on 16 vCPUs (AMD EPYC, Intel Xeon 6975P-C).", "RPBE single point in our DFT code, with a search for lower electronic states, 4 runs (116 to 124 atoms): 38 to 118 s each on 16 vCPUs (AMD EPYC, Intel Xeon, Intel Xeon 6975P-C).", "HSE06-D3(BJ) single point in our DFT code, with a search for lower electronic states, 2 runs (120 to 124 atoms): 24 s each on one H100.", "ωB97M-V single point in our DFT code, with a search for lower electronic states, 2 runs (116 to 120 atoms): 48 to 54 s each on one H200.", "ωB97M-V single point in our DFT code, with a search for lower electronic states (124 atoms): 72 s on one H100.", "search for a molecule's low forms with the learned potential OrbMol-v2, 6 runs (2 to 18 atoms): 9 to 34 s each on 8 vCPUs (AMD EPYC, Intel Xeon).", "r²SCAN+rVV10 relaxation of a molecule in our DFT code, with the learned potential OrbMol-v2 choosing the steps, 6 runs (2 to 18 atoms): 12 to 33 s each on 16 vCPUs (AMD EPYC).", "r²SCAN+rVV10 single point of a molecule in our DFT code, with a search for lower electronic states, 6 runs (2 to 18 atoms): 32 to 143 s each on 8 vCPUs (AMD EPYC, Intel Xeon).", "rev-vdW-DF2 single point of a molecule in our DFT code, with a search for lower electronic states, 6 runs (2 to 18 atoms): 18 to 42 s each on 8 vCPUs (AMD EPYC).", "RPBE single point of a molecule in our DFT code, with a search for lower electronic states, 6 runs (2 to 18 atoms): 9 to 26 s each on 8 vCPUs (AMD EPYC).", "HSE06-D3(BJ) single point of a molecule in our DFT code, with a search for lower electronic states, 4 runs (2 to 14 atoms): 19 to 38 s each on 8 vCPUs (AMD EPYC).", "ωB97M-V single point of a molecule in our DFT code, with a search for lower electronic states, 3 runs (2 to 6 atoms): 60 to 80 s each on 8 vCPUs (AMD EPYC).", "HSE06-D3(BJ) single point in our DFT code, with a search for lower electronic states (116 atoms): 19 s on one H200.", "HSE06-D3(BJ) single point of a molecule in our DFT code, with a search for lower electronic states (8 atoms): 71 s on 16 vCPUs (Intel Xeon).", "ωB97M-V single point of a molecule in our DFT code, with a search for lower electronic states (8 atoms): 127 s on 16 vCPUs (Intel Xeon).", "HSE06-D3(BJ) single point in our DFT code, with a search for lower electronic states (116 atoms): 559 s on 16 vCPUs (Intel Xeon).", "ωB97M-V single point in our DFT code, with a search for lower electronic states (116 atoms): 2,511 s on 16 vCPUs (Intel Xeon).", "HSE06-D3(BJ) single point of a molecule in our DFT code, with a search for lower electronic states (18 atoms): 10 s on one H200.", "ωB97M-V single point of a molecule in our DFT code, with a search for lower electronic states, 2 runs (14 to 18 atoms): 18 to 20 s each on one H200.", "a run of our DFT code that needed more memory (14 atoms): 55 s on 8 vCPUs (AMD EPYC).", "r²SCAN+rVV10 single point of the bulk crystal in our DFT code, with a search for lower electronic states (4 atoms): 5 s on 16 vCPUs (AMD EPYC).", "rev-vdW-DF2 single point of the bulk crystal in our DFT code, with a search for lower electronic states (4 atoms): 4 s on 16 vCPUs (AMD EPYC).", "RPBE single point of the bulk crystal in our DFT code, with a search for lower electronic states (4 atoms): 5 s on 16 vCPUs (AMD EPYC).", "HSE06-D3(BJ) single point of the bulk crystal in our DFT code, with a search for lower electronic states (4 atoms): 13 s on one H200.", "ωB97M-V single point of the bulk crystal in our DFT code, with a search for lower electronic states (4 atoms): 16 s on one H200."]}